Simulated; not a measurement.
{"formula": "CeRh6Ge4", "space_group": "P-6m2", "property": "phonon-limited electrical resistivity", "method": {"name": "An attempt at harmonic phonons and their coupling to the electrons by linear response in r²SCAN, without spin–orbit coupling, and then at the Boltzmann equation, whose result our own script scales to the converged plasma energy", "program": "dft", "known_error": "In our tests it gave 0.35 to 1.6 times the measured resistivities of 37 compounds, and typically 0.85 times, but no crystal in those tests has f electrons among its bands."}, "notes": ["r²SCAN treats the f electrons of Ce as ordinary band electrons, which is wrong where they are nearly localised. Their repulsion, which is left out, makes them heavier and scatters the carriers, so the real resistivity may be several times higher. Spin–orbit coupling is left out, which may matter with Ce.", "The remaining notes are on the crystal's structure and ground state.", "r²SCAN leaves the 4f electron of trivalent Ce at the Fermi level, which can make an insulator a metal. A partly filled 4f shell has several states in r²SCAN, and a calculation can end in one that is up to 0.1 eV per atom above the lowest.", "r²SCAN can give a metal moments that are too large, or that the real one lacks, and can choose the wrong order."], "caution": "Some of these results are doubtful; see the notes after them.", "structure": {"cell": {"a": 7.161, "c": 3.859}, "sites": [["Ce", "1a", 0, 0, 0], ["Rh", "3j", 0.5329, 0.4671, 0], ["Rh", "3k", 0.1999, 0.8001, 0.5], ["Ge", "1c", "1/3", "2/3", 0], ["Ge", "3k", 0.801, 0.199, 0.5]], "relaxed_in": "r²SCAN", "starting_structure": "a calculated one from the Materials Project"}, "values": {"resistivity_300K_microohm_cm": null}, "ground_state": {"method": "r²SCAN", "program": "dft", "energy_above_hull_meV_per_atom": 0, "magnetic_order": "antiferromagnetic"}, "notes_on_the_results": {"notes": ["No value is given. The ground state has moments, which a run in PBEsol didn't keep, and this calculation is of the crystal without them.", "The run's numbers follow all the same. They may be far off.", "The DFT code relaxed the crystal again in r²SCAN, where its volume is 0.5% smaller. Linear response gave its harmonic phonons and their coupling to the electrons, on a mesh that stands for a supercell 12 Å wide. The electrons' smearing of 0.4 eV, with which the phonons were calculated, can hide a weak charge-density wave. For the sums over the Fermi surface, the phonons and their coupling were interpolated onto a much denser mesh.", "By the Boltzmann equation, phonons give a perfect crystal 29.6 μΩ cm at 300 K, as the inverse of its mean conductivity. It is 32.6 in the plane of a and b, and 25.1 along c.", "Carriers, in r²SCAN: a plasma energy of 2.58 eV, 0.33 states per eV per atom at the Fermi level, and a root mean square speed of 0.35 × 10⁶ m/s. The plasma energy is a root mean square over directions. It is 2.45 in the plane of a and b, and 2.83 along c. The density of states is averaged over much less than 0.1 eV, and a mean over that range differs from it.", "Scattering: λ = 0.17, and λ_tr = 0.17 with each collision counted by how much it turns the current. Half of λ_tr comes from phonons under 17.4 meV. The lifetime, by Drude's formula, is 24.7 fs.", "In μΩ cm, the resistivity is 1207 λ_tr over the square of the plasma energy in eV, times 0.96 for how fully 300 K excites the phonons, and times 1.02 for the rest: the current favours the states that scatter least, and the bands change within kT of the Fermi level. With only the temperature and the phonons' excitation changed, as in Ziman's formula, it rises by 0.362% per K at 300 K, and falls to 4.58 μΩ cm at 77 K, where that formula errs high. Half of the resistivity at 77 K comes from phonons under 15.9 meV.", "The mean free path, weighted by the current, is 9.55 nm. A square wire 8 nm wide along c, the best of three directions at right angles, would have 51.8 μΩ cm, if its walls scatter every electron diffusely. Wires in other directions may differ: in our two tests on cubic metals, they gave up to 7% more in NiAl, and about twice as much in ReO₃.", "By Drude's formula, the resistivity is scaled from the plasma energy on the Fermi surface's mesh to the converged one. The mean free path isn't scaled, and its change with the mesh isn't given. With an eighth of the points on the mesh for the Fermi surface, the resistivity comes out within 1%, and the wire's differs by under 1%. The full mesh's density of states is within 3% of the converged one. The phonons' own mesh wasn't refined. At q = (0, 0, 0.5) and q = (0.5, 0, 0.5) in the reciprocal axes of the cell that is given, where a distortion would double the primitive cell, the phonons are merely interpolated, so an instability there could be missed.", "The remaining notes are on the crystal's structure and ground state.", "In its magnetic order, a distortion shifts atoms by up to 0.01 Å, which is averaged out in the structure that is given."]}, "run_times": {"this_property": ["r²SCAN single point, 2 runs (11 atoms): 12 s (96 k-points) and 29 s (637 k-points) on 4 vCPUs (AMD EPYC).", "r²SCAN relaxation (11 atoms, 270 k-points, 5 steps): 12 s on 16 vCPUs (Intel Xeon).", "r²SCAN DFPT electron–phonon coupling with its ground state, Boltzmann resistivity and Eliashberg equations (11 atoms, 324 k-points, 12-point q-mesh, 6,144-point fine k- and q-mesh): 28 min on 60 vCPUs (Intel Xeon).", "Together these used 28 vCPU-hours."]}}